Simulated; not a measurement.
{"formula": "K3WBr2Cl6", "space_group": "C2/m", "property": "effective masses", "method": {"name": "r²SCAN+U+rVV10 without spin–orbit coupling or phonons, as the bare bands' conductivity masses, averaged over each edge's carriers at 300 K", "program": "The DFT code and BoltzTraP2 26.3.1"}, "notes": ["A carrier's mass is the harmonic mean over directions.", "The distance to the next band is the least at one k-point, among the states within 0.1 eV of the edge.", "A density-of-states mass is that of one band with both spins which would hold as many carriers.", "Spin–orbit coupling on its heavy atoms can change the masses markedly.", "The moments are held in their order, which a real crystal may have lost at 300 K. Another order, even of nearly the same energy, can halve or double a heavy mass.", "These masses can depend strongly on the U, and with the same U two codes differed by a quarter in one of our tests. Real carriers in such a crystal may hop as small polarons, which are left out.", "Coordinates of k are in the reciprocal axes of the conventional cell.", "The remaining notes are on the crystal's structure and ground state.", "The magnetic orders were compared without spin–orbit coupling, which is strong on W, and can change which is lowest.", "r²SCAN+U+rVV10 can choose the wrong magnetic order, or give one to a crystal that really has none.", "A U can give moments to a compound with one d electron that really has none, as it does the metal SrVO₃, and VO₂, whose ions really pair."], "caution": "Some of these results are doubtful; see the notes after them.", "structure": {"cell": {"a": 15.953, "b": 8.509, "c": 5.523, "beta": 91.44}, "sites": [["K", "2a", 0, 0, 0], ["K", "4f", 0.25, 0.25, 0.5], ["W", "2d", 0, 0.5, 0.5], ["Br", "4i", 0.1941, 0, 0.0915], ["Cl", "4i", 0.3826, 0, 0.7481], ["Cl", "8j", 0.0648, 0.304, 0.7348]], "relaxed_in": "r²SCAN+U+rVV10 (U = 3 eV on W)", "starting_structure": "a calculated one from the Alexandria database"}, "values": {"electron_mass_mₑ": 12, "electron_masses_by_direction_mₑ": {"at 2° from c": 8.2, "along b": 8.8, "at 2° from the normal to the bc plane": 45}, "electron_density_of_states_mass_mₑ": 9.7, "effective_density_of_conduction_states_at_300_K_per_cm3": 7.6e+20, "conduction_bottom_at": "zone-boundary point k = (1, 0, 0)", "distance_to_the_next_conduction_band_of_its_spin_eV": 0.0, "distance_to_the_conduction_bottom_of_the_other_spin_eV": 0.56, "hole_mass_mₑ": 5.0, "hole_masses_by_direction_mₑ": {"along b": 2.9, "at 12° from the normal to the ab plane": 6.3, "at 12° from a": 11}, "hole_density_of_states_mass_mₑ": 4.2, "effective_density_of_valence_states_at_300_K_per_cm3": 2.1e+20, "valence_top_at": "Γ", "distance_to_the_next_valence_band_of_its_spin_eV": 0.0, "distance_to_the_valence_top_of_the_other_spin_eV": 0.01}, "ground_state": {"method": "r²SCAN+U+rVV10", "program": "dft", "energy_above_hull_meV_per_atom": 104, "magnetic_order": "ferromagnetic", "kind_of_order_is_decided_in_this_method": false}, "notes_on_the_results": {"notes": ["The conduction band comes within 0.02 eV of its bottom at Γ too.", "HSE06 puts the conduction bottom at zone-boundary point k = (0, 0, 0.5), so the electrons' masses may differ from these.", "HSE06 puts the valence top at zone-boundary point k = (1, 0, −0.5), so the holes' masses may differ from these.", "The remaining notes are on the crystal's structure and ground state.", "The magnetic order is undecided, since the lowest states are too close to rank with confidence.", "The gap in r²SCAN+U+rVV10 may be too narrow, but a U on Mo or W can also open a gap in a crystal that is really a metal."], "on_the_method": {"known_error": "We have no test on magnets or on bands as narrow as its electrons' and holes', whose masses depend strongly on the functional and the U, and whose real carriers often hop as small polarons."}}, "run_times": {"this_property": ["r²SCAN+U+rVV10 single point with band energies, 5 runs (12 atoms, 120 k-points, spin-polarised): from 10 s (bands at 46 k-points) to 26 s (bands at 320 k-points) on 16 vCPUs (AMD EPYC), summing to 96 s.", "BoltzTraP2, band interpolation and Boltzmann transport (12 atoms, 14 bands, 561 irreducible k-points): 7 s on 4 vCPUs (AMD EPYC).", "Together these used 26 vCPU-minutes."]}}